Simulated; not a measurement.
{"formula": "Ca28Al11", "space_group": "Imm2", "property": "relaxed structure and formation energy", "method": {"name": "r²SCAN", "program": "dft", "known_error": "On alloys and other crystals with few anions or none in our tests, it missed measured formation enthalpies by 0.05 eV per atom and volumes by 1.5% on average. Its competing phases and elements may have used any of our builds. Put on one zero, their energies agreed within 0.13 meV per atom in nine of ten, but about one magnetic run in fifty ended in another state."}, "notes": ["A learned potential took the relaxation's first steps, and DFT finished it. No distortion of lower symmetry was looked for, except any that an order of spins or orbitals brings, so the crystal may be unstable against one.", "The hull is built from a list of measured and predicted phases of these elements, in the same method. Most of those were relaxed by a learned potential and then loosely by DFT, which in a few left the potential's cell as it was.", "The states at the Fermi level are averaged over about 0.1 eV.", "A label such as Ca1 counts that element's sites, in the structure's order.", "The formation energy is relative to fcc Ca and fcc Al.", "Our list of phases has no other structure of this formula, so none was compared."], "values": {"formation_energy_eV_per_atom": -0.18, "energy_above_hull_meV_per_atom": 9, "cohesive_energy_eV_per_atom": 2.69, "band_gap_eV": 0.0, "states_at_fermi_level_per_eV_per_atom": 0.2, "unenhanced_sommerfeld_coefficient_mJ_per_K2_per_mol_of_atoms": 0.47, "density_g_per_cm3": 1.86, "volume_Å3_per_atom": 32.48, "magnetic_order": "none", "dimensions_of_bonding": 3, "is_polar": true, "nearest_neighbours_Å": {"Ca–Al": 3.12}, "neighbours": {"Ca1": "1 Al at 3.15 Å and 10 Ca at 3.59 to 3.97 Å [4 more Al at 3.90 Å]", "Ca2, Ca6 and Ca11": "4 Al at 3.12 to 3.42 Å and 8 Ca at 3.51 to 3.91 Å", "Ca3": "4 Al (1 at 3.17, 1 at 3.34 and 2 at 3.38 Å) and 8 Ca at 3.58 to 3.93 Å", "Ca4": "3 Al (1 at 3.17 and 2 at 3.19 Å) and 6 Ca at 3.56 to 3.68 Å", "Ca5": "3 Al (1 at 3.20 and 2 at 3.25 Å) and 6 Ca at 3.53 to 3.72 Å", "Ca7": "3 Al (1 at 3.15 and 2 at 3.64 Å) and 10 Ca at 3.62 to 4.13 Å", "Ca8": "4 Al (1 at 3.18, 2 at 3.36 and 1 at 3.49 Å) and 9 Ca at 3.58 to 4.13 Å", "Ca9": "3 Al (1 at 3.15 and 2 at 3.19 Å) and 7 Ca at 3.57 to 4.12 Å", "Ca10": "3 Al (1 at 3.19 and 2 at 3.32 Å) and 8 Ca at 3.51 to 3.99 Å", "Ca12": "3 Al (1 at 3.15 and 2 at 3.50 Å) and 9 Ca at 3.61 to 4.04 Å", "Ca13": "4 Al (1 at 3.18, 2 at 3.32 and 1 at 3.76 Å) and 10 Ca at 3.56 to 4.24 Å", "Ca14": "3 Al (1 at 3.16 and 2 at 3.24 Å) and 7 Ca at 3.56 to 4.04 Å", "Ca15": "3 Al (1 at 3.16 and 2 at 3.40 Å) and 8 Ca at 3.53 to 3.97 Å", "Al1, Al3 and Al5": "9 Ca at 3.12 to 3.64 Å", "Al2 and Al4": "8 Ca at 3.15 to 3.49 Å [distorted cube]", "Al6": "8 Ca at 3.12 to 3.76 Å"}, "lowest_mixture_of_other_formulas": [{"formula": "Ca8Al3", "space_group": "P-1", "share_of_atoms": 0.967, "formation_energy_eV_per_atom": -0.185, "structure_is_from": "the Materials Project"}, {"formula": "Ca4Al5", "space_group": "P6_3/mmc", "share_of_atoms": 0.033, "formation_energy_eV_per_atom": -0.315, "structure_is_by_analogy": true}], "energy_above_that_mixture_meV_per_atom": 9}, "structure": {"cell": {"a": 5.398, "b": 61.63, "c": 7.616}, "sites": [["Ca", "2a", 0, 0, 0], ["Ca", "2b", 0, 0.5, 0.1888], ["Ca", "4d", 0, 0.0441, 0.6271], ["Ca", "4d", 0, 0.0589, 0.0818], ["Ca", "4d", 0, 0.1177, 0.7674], ["Ca", "4d", 0, 0.1368, 0.2043], ["Ca", "4d", 0, 0.1765, 0.8333], ["Ca", "4d", 0, 0.2248, 0.2096], ["Ca", "4d", 0, 0.2371, 0.7408], ["Ca", "4d", 0, 0.294, 0.0643], ["Ca", "4d", 0, 0.3179, 0.6466], ["Ca", "4d", 0, 0.3536, 0.0232], ["Ca", "4d", 0, 0.4046, 0.6566], ["Ca", "4d", 0, 0.4162, 0.1347], ["Ca", "4d", 0, 0.4699, 0.795], ["Al", "2a", 0, 0, 0.4133], ["Al", "4d", 0, 0.0909, 0.4072], ["Al", "4d", 0, 0.1802, 0.4207], ["Al", "4d", 0, 0.2732, 0.4473], ["Al", "4d", 0, 0.3611, 0.4326], ["Al", "4d", 0, 0.4563, 0.3947]], "relaxed_in": "r²SCAN", "before_relaxation": {"source": "a guess, made by putting other elements into another crystal's structure, and relaxing or resizing it with learned potentials", "space_group": "Imm2", "cell": {"a": 5.404, "b": 61.804, "c": 7.574}, "sites": [["Ca", "2a", 0, 0, 0], ["Ca", "2b", 0, 0.5, 0.1935], ["Ca", "4d", 0, 0.0441, 0.6276], ["Ca", "4d", 0, 0.0587, 0.082], ["Ca", "4d", 0, 0.1177, 0.7774], ["Ca", "4d", 0, 0.1369, 0.2145], ["Ca", "4d", 0, 0.1766, 0.8457], ["Ca", "4d", 0, 0.2249, 0.2243], ["Ca", "4d", 0, 0.237, 0.7547], ["Ca", "4d", 0, 0.2945, 0.0765], ["Ca", "4d", 0, 0.3178, 0.655], ["Ca", "4d", 0, 0.3542, 0.0282], ["Ca", "4d", 0, 0.4046, 0.6572], ["Ca", "4d", 0, 0.4164, 0.1381], ["Ca", "4d", 0, 0.47, 0.797], ["Al", "2a", 0, 0, 0.4162], ["Al", "4d", 0, 0.091, 0.4097], ["Al", "4d", 0, 0.1802, 0.43], ["Al", "4d", 0, 0.2732, 0.4609], ["Al", "4d", 0, 0.3607, 0.4403], ["Al", "4d", 0, 0.4566, 0.3965]]}}, "notes_on_the_results": {"notes": ["The relaxed crystal is itself among the listed phases, one built by analogy with a form of Ca₂₈Ga₁₁.", "No moments survive from a start with parallel spins."]}, "run_times": {"relaxation_and_ground_state": ["The learned potential PET-MAD, first guess at the structure, which DFT may not use (39 atoms): 14 s on 4 vCPUs (AMD EPYC).", "r²SCAN single point, 4 runs (39 atoms): from 43 s (49 k-points, light settings) to 2.1 min (49 k-points, spin-polarised, light settings) on 16 vCPUs (Intel Xeon), summing to 6.1 min.", "r²SCAN relaxation (39 atoms, 49 k-points, 4 steps): 1.8 min on 16 vCPUs (Intel Xeon).", "r²SCAN single point with band energies (39 atoms, 80 k-points, bands at 56 k-points): 1.9 min on 16 vCPUs (AMD EPYC).", "Together these used 2.6 vCPU-hours."]}}